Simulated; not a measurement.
{"formula": "Rb3Np2HfS6", "space_group": "C2/m", "property": "magnetic ground state among collinear orders", "method": {"name": "r²SCAN+rVV10", "program": "dft", "known_error": "On compounds of Ce, Yb and the actinides in our tests, it told rightly whether a magnet has a net moment or is an antiferromagnet in 29 of 41, and gave moments to 30 of 43 that have no magnetic order."}, "notes": ["The moments are spins alone, and a site's is that within a sphere whose radius is about 0.4 of its atom's shortest bond.", "The values with spin–orbit coupling rest on a further run, with no atom moved and the spins started along c. All the others leave it out. A small change in an actinide's spin doesn't show that the coupling matters little.", "A partly filled 5f shell has several states in r²SCAN, and a calculation can end in one that is up to 0.1 eV per atom above the lowest, with another gap and another ranking of the magnetic orders. In our tests, r²SCAN's volumes for metals with moments on uranium, plutonium or americium ran from 6% too small to 15% too large.", "The moments on neptunium are the spins alone, without the orbital moment, which opposes the spin and is usually as large or larger. The real moments on neptunium, and their order, may be quite different, and in many such metals they vanish.", "r²SCAN+rVV10 can give a metal moments that are too large, or that the real one lacks, and can choose the wrong order."], "caution": "Some of these results are doubtful; see the notes after them.", "values": {"magnetic_order": "antiferromagnetic", "kind_of_order_is_decided_in_this_method": true, "net_moment_μB_per_formula_unit": 0.0, "site_moments_μB": {"Np": [3.61, -3.61]}, "with_spin_orbit": {"sizes_of_spin_moments_μB": {"Np": 3.45}}, "without_it_on_the_same_k_points": {"sizes_of_spin_moments_μB": {"Np": 3.61}}, "list_of_orders": [{"order": "the ground state's order (spins opposed in none of the Np–Np pairs at 4.00 Å, all at 4.03 Å and none at 7.97 Å)", "energy_meV_per_magnetic_atom": -8.2}, {"order": "spins opposed in none of the Np–Np pairs at 4.00 Å, all at 4.03 Å and all at 7.97 Å", "energy_meV_per_magnetic_atom": -6.4}, {"order": "spins opposed in none of the Np–Np pairs at 4.00 Å, none at 4.03 Å and all at 7.97 Å", "energy_meV_per_magnetic_atom": -6.0}, {"order": "parallel spins", "energy_meV_per_magnetic_atom": 0}, {"order": "spins opposed in all of the Np–Np pairs at 4.00 Å, none at 4.03 Å and all at 7.97 Å", "energy_meV_per_magnetic_atom": 25}]}, "structure": {"cell": {"a": 6.923, "b": 12.02, "c": 7.959, "beta": 106.99}, "sites": [["Rb", "2a", 0, 0, 0], ["Rb", "4g", 0, 0.3286, 0], ["Np", "4h", 0, 0.1664, 0.5], ["Hf", "2d", 0, 0.5, 0.5], ["S", "4i", 0.2551, 0, 0.6952], ["S", "8j", 0.2196, 0.3449, 0.6937]], "relaxed_in": "r²SCAN+rVV10", "starting_structure": "a calculated one from the Alexandria database"}, "ground_state": {"method": "r²SCAN+rVV10", "program": "dft", "energy_above_hull_meV_per_atom": 38}, "notes_on_the_results": {"notes": ["By their coarse meshes of k-points, the list's energies can be several meV off.", "Spins are opposed in 1/3 of the Np–Np pairs at 4.00 Å. The spins form (010) layers 2.0 to 4.0 Å apart, two up and two down.", "This is the lowest state found from 12 collinear starts. The list's distances and energies, per Np, are from rougher runs with fewer k-points, on the structure relaxed from parallel spins. With the two compared states relaxed and with the full k-points, this state lies 9.5 meV per Np below parallel spins. The list leaves out further states, from +7.5 up.", "The ground state's Fermi level lies about 0.4 eV above a gap of about 0.7 eV, with 2 electrons between them for every 24 atoms. DFT can miss strong correlation in the 5f bands of neptunium, so the real states at the Fermi level may be quite different."]}}